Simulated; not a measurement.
{"formula": "CsRbCa2Sb2", "space_group": "P4mm", "property": "orbital make-up of the electronic states", "method": {"name": "r²SCAN+rVV10, with Löwdin's projections of the states", "program": "our DFT code", "known_error": "In our tests on 61 crystals, our DFT code and VASP agreed within 0.05 eV on a centre and 1 point on a share nine times in ten, but another choice of orbitals often changes a share by 10 to 60% of itself, and typically moves a centre by 0.1 eV, or by 0.3 for an early metal's d and 0.7 for a metal's p."}, "notes": ["Our DFT code projects the states on free atoms' orbitals, made orthogonal by Löwdin's method, and our own script averages over energy, so counts and shares are approximate.", "A shell's centre is the mean energy of the middle 80% of its filled states, over all its element's atoms, and its marks are the means around their 10% and 90% points. Its count includes its share of the bonds, so a formally empty shell has one too.", "Energies are from the valence-band top, and states are counted down to −17 eV. A shell may have gaps between its marks, so its centre is a mean and needn't be a level. Weight in a distant band can pull a mark far out, and the centre too.", "The shares of the highest filled and the lowest empty state are means over any states that are degenerate with them. Those within 0.3 eV can differ, since a flatter band nearby can outweigh that state.", "The empty d shell of Ca is projected on for the shares, and not for the counts.", "The empty d shell of Cs isn't projected on, so the other atoms' shares take in part of that weight.", "The d shell of Ca is wide enough to take in part of the neighbours' states, so its weight in the filled states can be too high.", "These states are calculated without spin–orbit coupling, which would split Cs 5p, Rb 4p and Sb 5p.", "The remaining notes are on the crystal's structure and ground state.", "The gap in r²SCAN+rVV10 is typically 20 to 30% too narrow, by our tests."], "caution": "Some of these results are doubtful; see the notes after them.", "values": {"filled_shells": {"Cs 5p": {"electrons_per_atom": 6.0, "centre_eV": -8.96, "lower_mark_eV": -9.0, "upper_mark_eV": -8.7}, "Rb 4p": {"electrons_per_atom": 6.0, "centre_eV": -11.74, "lower_mark_eV": -11.8, "upper_mark_eV": -11.7}, "Sb 5s": {"electrons_per_atom": 1.8, "centre_eV": -7.38, "lower_mark_eV": -7.7, "upper_mark_eV": -7.1}, "Sb 5p": {"electrons_per_atom": 4.9, "centre_eV": -0.5, "lower_mark_eV": -1.4, "upper_mark_eV": -0.1}}, "shares_within_0.3_eV_of_the_valence_band_top_percent": {"Sb 5p": 80, "Ca 3d": 15, "the rest": 5}, "shares_within_0.3_eV_of_the_conduction_band_bottom_percent": {"Ca 3d": 51, "Sb 5p": 3, "Sb 5s": 2, "the rest": 45}, "shares_of_the_highest_filled_state_percent": {"Sb 5p": 80, "Ca 3d": 16, "Sb 5s": 1, "the rest": 4}, "shares_of_the_lowest_empty_state_percent": {"Ca 3d": 50, "the rest": 50}}, "structure": {"cell": {"a": 5.386, "c": 8.591}, "sites": [["Cs", "1a", 0, 0, 0], ["Rb", "1b", 0.5, 0.5, 0.2697], ["Ca", "2c", 0.5, 0, 0.6333], ["Sb", "1a", 0, 0, 0.4424], ["Sb", "1b", 0.5, 0.5, 0.8256]], "relaxed_in": "r²SCAN+rVV10", "starting_structure": "a calculated one from the Open Quantum Materials Database"}, "ground_state": {"method": "r²SCAN+rVV10", "program": "our DFT code", "energy_above_hull_meV_per_atom": 4, "magnetic_order": "none"}, "notes_on_the_results": {"notes": ["The highest energy at which Cs 5p holds most of the states is −8.87 eV, and the next band begins 1.05 eV above that. The highest energy at which Rb 4p holds most of the states is −11.67 eV, and the next band begins 2.55 eV above that.", "The rest of the states lies in shells that aren't named, such as most elements' outer s, or in no orbital, as between the atoms. At the conduction-band bottom it is so large that the named shells are a poor description. Most metals' empty p shells aren't projected on, so their neighbours' counts and shares take in part of that weight."]}, "run_times": {"this_property": ["Our DFT code, r²SCAN+rVV10 single point with density of states, 2 runs (6 atoms, 75 k-points, 847-point k-mesh for the density of states): 20 to 21 s each on 16 vCPUs (Intel Xeon).", "Of these, the runs added for the analysis of the shells (methods run: r²SCAN+rVV10) used 5.6 vCPU-minutes.", "Of these, the runs added for the analysis of the band edges (methods run: r²SCAN+rVV10) used 5.3 vCPU-minutes.", "A calculation may also rest on runs that weren't added for it."]}}